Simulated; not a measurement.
{"formula": "La4Ge5Si2", "space_group": "P2/m", "property": "electric field gradients and quadrupole couplings", "method": {"name": "r²SCAN", "program": "dft", "known_error": "In our tests on 74 crystals, 83 quadrupole couplings of various elements lay typically 10% from the measured ones, and within 25% four times in five, though small ones can be far off."}, "notes": ["The gradients are for atoms at rest. Vzz is the tensor's principal value of largest size. A coupling is the size of eQVzz/h, for the isotope's tabulated quadrupole moment Q (Stone, IAEA, INDC(NDS)-0833, 2021). A site's number counts its element's sites in the structure's order."], "caution": "Some of these results are doubtful; see the notes after them.", "values": {"sites": {"La1": {"Vzz_1e21_V_per_m2": 2.48, "asymmetry": 0.95, "Vzz_axis": "at 69° to its shortest bond (to Ge)", "isotope": "139La", "quadrupole_coupling_size_MHz": 12.3, "highest_NQR_line_MHz": 2.39}, "La2": {"Vzz_1e21_V_per_m2": 1.55, "asymmetry": 0.14, "Vzz_axis": "at 73° to its shortest bond (to Ge)", "isotope": "139La", "quadrupole_coupling_size_MHz": 7.71, "highest_NQR_line_MHz": 1.65}, "Ge1": {"Vzz_1e21_V_per_m2": 21.7, "asymmetry": 0.89, "isotope": "73Ge", "quadrupole_coupling_size_MHz": 103, "highest_NQR_line_MHz": 16.0}, "Ge2": {"Vzz_1e21_V_per_m2": -12.9, "asymmetry": 0.2, "isotope": "73Ge", "quadrupole_coupling_size_MHz": 61.2, "highest_NQR_line_MHz": 10.2}, "Ge3": {"Vzz_1e21_V_per_m2": -13.4, "asymmetry": 0.2, "isotope": "73Ge", "quadrupole_coupling_size_MHz": 63.4, "highest_NQR_line_MHz": 10.5}, "Si": {"Vzz_1e21_V_per_m2": -2.77, "asymmetry": 0.35}}}, "structure": {"cell": {"a": 7.125, "b": 4.519, "c": 8.154, "beta": 90.17}, "sites": [["La", "2m", 0.2488, 0, 0.6217], ["La", "2m", 0.2674, 0, 0.1309], ["Ge", "1b", 0, 0.5, 0], ["Ge", "2n", 0.0668, 0.5, 0.3498], ["Ge", "2n", 0.3862, 0.5, 0.8754], ["Si", "2n", 0.4121, 0.5, 0.3767]], "relaxed_in": "r²SCAN", "starting_structure": "a calculated one from the Alexandria database"}, "ground_state": {"method": "r²SCAN", "program": "dft", "energy_above_hull_meV_per_atom": 24, "magnetic_order": "none"}, "notes_on_the_results": {"notes": ["At Ge1, Ge2, Ge3 and Si, a coarser mesh of k-points may change the gradient by up to a quarter, or by 0.04 × 10²¹ V/m² where it is small.", "Where the asymmetry is near 1, Vzz's sign and axis say little."]}, "run_times": {"this_property": ["r²SCAN single point with electric field gradients, 2 runs (11 atoms): 14 s (320 k-points) and 20 s (672 k-points) on 16 vCPUs (AMD EPYC)."]}}